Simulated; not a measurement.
{"formula": "TaCu", "space_group": "Pmmn", "property": "orbital make-up of the electronic states", "method": {"name": "r²SCAN, with Löwdin's projections of the states", "program": "our DFT code", "known_error": "In our tests on 61 crystals, our DFT code and VASP agreed within 0.05 eV on a centre and 1 point on a share nine times in ten, but another choice of orbitals often changes a share by 10 to 60% of itself, and typically moves a centre by 0.1 eV, or by 0.3 for an early metal's d and 0.7 for a metal's p."}, "notes": ["Our DFT code projects the states on free atoms' orbitals, made orthogonal by Löwdin's method, and our own script averages over energy, so counts and shares are approximate.", "A shell's centre is the mean energy of the middle 80% of its filled states, over all its element's atoms, and its marks are the means around their 10% and 90% points. Its count includes its share of the bonds, so a formally empty shell has one too.", "Energies are from the Fermi level, and states are counted down to −12 eV, or −17 for Ta 5d. A shell may have gaps between its marks, so its centre is a mean and needn't be a level. Weight in a distant band can pull a mark far out, and the centre too.", "Densities of states are of both spins, and are converged to about 5%, except beside narrow peaks and in dips. Those at the Fermi level are averaged over about 0.1 eV, so beside a steep edge they take in its tail.", "The rest of the states lies in shells that aren't named, such as most elements' outer s, or in no orbital, as between the atoms. Most metals' empty p shells aren't projected on, so their neighbours' counts and shares take in part of that weight.", "These states are calculated without spin–orbit coupling, which would split Ta 5d."], "caution": "The crystal's structure or ground state is in some doubt; see the notes after the results.", "structure": {"origin_choice": 2, "cell": {"a": 2.949, "b": 3.548, "c": 5.734}, "sites": [["Ta", "2a", 0.25, 0.25, 0.1426], ["Cu", "2a", 0.25, 0.25, 0.6073]], "relaxed_in": "r²SCAN", "starting_structure": "a calculated one from the Alexandria database"}, "values": {"filled_shells": {"Ta 5d": {"electrons_per_atom": 4.1, "centre_eV": -2.49, "lower_mark_eV": -5.0, "upper_mark_eV": -0.6}, "Cu 3d": {"electrons_per_atom": 9.6, "centre_eV": -3.66, "lower_mark_eV": -4.8, "upper_mark_eV": -2.5}}, "states_at_the_fermi_level_per_eV_per_atom": 0.43, "mean_states_per_eV_per_atom_in_ranges_from_the_fermi_level": {"−1.5 to 0 eV": 0.62, "−0.3 to 0 eV": 0.41, "0 to 0.3 eV": 0.42, "0 to 1.5 eV": 0.65}, "shares_at_the_fermi_level_percent": {"Ta 5d": 76, "Cu 3d": 10, "the rest": 14}, "states_at_the_fermi_level_per_eV_per_atom_of_its_element": {"Ta 5d": 0.65, "Cu 3d": 0.089}}, "ground_state": {"method": "r²SCAN", "program": "our DFT code", "energy_above_hull_meV_per_atom": 94, "magnetic_order": "none"}, "notes_on_the_results": {"notes": ["Within 1.5 eV of the Fermi level the density of states, per eV and atom and averaged over about 0.1 eV, is highest (0.94) at +1.00 eV. Within 1.5 eV of the Fermi level it is lowest (0.38) at +0.30 eV.", "The remaining notes are on the crystal's structure and ground state.", "Another structure of this formula, one from Alexandria in space group P4/nmm, lies 31 meV per atom below the crystal."]}, "run_times": {"this_property": ["Our DFT code, r²SCAN single point with density of states (4 atoms, 720 k-points, 5,016-point k-mesh for the density of states): 71 s on 4 vCPUs (Intel Xeon)."]}}